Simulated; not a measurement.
{"formula": "VFeIrPt", "space_group": "Pmmm", "property": "Bader charges", "method": {"name": "r²SCAN, with Bader's analysis of the density", "program": "our DFT code", "known_error": "In our tests on over 100 crystals, our DFT code's and VASP's mean charges of an element differed by 0.01 e in the median, and by about 0.3 e at most, in perchlorates, where our DFT code's match a calculation with all the electrons."}, "notes": ["A Bader charge is not an oxidation state: in a salt it's usually smaller, and in an alloy it also counts how the atoms share the space.", "Our own script averages the atoms' charges, and gives any maximum of the density on a bond between two like atoms of a non-metal or metalloid to those atoms.", "Electrons between the atoms, as in an electride, count as an atom's unless the density has a maximum there.", "The values leave out spin–orbit coupling.", "The remaining notes are on the crystal's structure and ground state.", "r²SCAN puts the magnetic metals Cr, Fe and Co too low in energy beside many of their compounds, so one that has been made can seem unstable, most of all where that element is among its competing phases.", "r²SCAN can give a metal moments that are too large, or that the real one lacks, and can choose the wrong order."], "structure": {"cell": {"a": 3.693, "b": 3.824, "c": 3.896}, "sites": [["V", "1a", 0, 0, 0], ["Fe", "1g", 0, 0.5, 0.5], ["Ir", "1f", 0.5, 0.5, 0], ["Pt", "1d", 0.5, 0, 0.5]], "relaxed_in": "r²SCAN", "starting_structure": "a calculated one from the Alexandria database"}, "values": {"mean_charges_e": {"V": 1.27, "Fe": 0.6, "Ir": -0.88, "Pt": -0.99}, "mean_basin_volumes_Å3": {"V": 9.2, "Fe": 10.2, "Ir": 17.8, "Pt": 17.8}}, "ground_state": {"method": "r²SCAN", "program": "our DFT code", "energy_above_hull_meV_per_atom": 11, "magnetic_order": "ferrimagnetic"}, "run_times": {"this_property": ["Our DFT code, r²SCAN single point with Bader charges (4 atoms, 3,744 k-points, spin-polarised): 52 s on 16 vCPUs (AMD EPYC)."]}}